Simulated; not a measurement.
{"formula": "Y2Pt3Al9", "space_group": "C2/c", "property": "magnetic ground state among collinear orders", "method": {"name": "r²SCAN", "program": "dft", "known_error": "On metals with no moment on V to Ni or in an f shell in our tests, it told rightly whether a magnet has a net moment or is an antiferromagnet in 4 of 7, gave moments to 7 of 18 that have no magnetic order, and made weak magnets' moments several times too large. Its competing phases and elements may have used any of our builds. Put on one zero, their energies agreed within 0.13 meV per atom in nine of ten, but about one magnetic run in fifty ended in another state."}, "notes": ["The moments are spins alone, and a site's is that within a sphere whose radius is about 0.4 of its atom's shortest bond.", "A label such as Pt1 counts that element's sites, in the structure's order.", "The values with spin–orbit coupling rest on a further run, with no atom moved and the spins started along c. All the others leave it out.", "The polarisation is averaged over about 0.1 eV."], "caution": "Some of these results are doubtful; see the notes after them.", "structure": {"cell": {"a": 13.206, "b": 7.595, "c": 10.379, "beta": 115.13}, "sites": [["Y", "8f", 0.1691, 0.0841, 0.2496], ["Pt", "4c", 0.25, 0.25, 0], ["Pt", "8f", 0.0854, 0.2429, 0.5001], ["Al", "4e", 0, 0.3735, 0.25], ["Al", "8f", 0.059, 0.0835, 0.9259], ["Al", "8f", 0.1029, 0.3154, 0.7483], ["Al", "8f", 0.1026, 0.4158, 0.0588], ["Al", "8f", 0.2254, 0.417, 0.4288]], "relaxed_in": "r²SCAN", "starting_structure": "a calculated one from the Alexandria database"}, "values": {"magnetic_order": "ferromagnetic", "kind_of_order_is_decided_in_this_method": true, "net_moment_μB_per_formula_unit": 0.98, "magnetisation_T": 0.048, "site_moments_μB": {"Y": 0.16, "Pt1": 0.06, "Pt2": 0.05}, "spin_polarisation_at_fermi_level_percent": 76, "with_spin_orbit": {"sizes_of_spin_moments_μB": {"Y": 0.16}, "net_spin_moment_μB_per_formula_unit": 0.94}, "without_it_on_the_same_k_points": {"sizes_of_spin_moments_μB": {"Y": 0.16}, "net_spin_moment_μB_per_formula_unit": 0.98}, "list_of_orders": [{"order": "parallel spins", "energy_meV_per_magnetic_atom": 0}, {"order": "no moments", "energy_meV_per_magnetic_atom": 18.7}]}, "ground_state": {"method": "r²SCAN", "program": "dft", "energy_above_hull_meV_per_atom": 41}, "notes_on_the_results": {"notes": ["By their coarse meshes of k-points, the list's energies can be several meV off.", "DFT often gives a metal weak moments that the real one lacks, so this one's may not be real.", "This is the lowest state found from nine collinear starts. The list's distances and energies, per Y, are from rougher runs with fewer k-points, on the structure relaxed from parallel spins. With the two compared states relaxed and with the full k-points, the best other state lies 17.3 meV per Y higher."]}}